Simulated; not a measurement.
{"formula": "K2VI4Br2", "space_group": "C2/m", "property": "orbital make-up of the electronic states", "method": {"name": "r²SCAN+U+rVV10 (U = 1 eV on V), with Löwdin's projections of the states", "program": "our DFT code", "known_error": "In our tests on eleven compounds of Cr to Ni, VASP's U, which acts on other orbitals than our DFT code's, gave the d states 1 to 9 points more of the valence edge, in one made the lowest empty state another band's, and moved the d states' centre up by up to 0.4 eV and the anion's p down by up to 0.6 in the five where those were compared, while another choice of orbitals often changes a share by 10 to 60% of itself."}, "notes": ["Our DFT code projects the states on free atoms' orbitals, made orthogonal by Löwdin's method, and our own script averages over energy, so counts and shares are approximate.", "A shell's centre is the mean energy of the middle 80% of its filled states, over all its element's atoms, and its marks are the means around their 10% and 90% points. Its count includes its share of the bonds, so a formally empty shell has one too.", "Energies are from the valence-band top, and states are counted down to −17 eV. A shell may have gaps between its marks, so its centre is a mean and needn't be a level. Weight in a distant band can pull a mark far out, and the centre too.", "The U lowers the filled states of the shell that it acts on and raises the empty ones, so these figures depend on its size.", "The shares of the highest filled and the lowest empty state are means over any states that are degenerate with them. Those within 0.3 eV can differ, since a flatter band nearby can outweigh that state.", "The rest of the states lies in shells that aren't named, such as most elements' outer s, or in no orbital, as between the atoms. Most metals' empty p shells aren't projected on, so their neighbours' counts and shares take in part of that weight.", "These states are calculated without spin–orbit coupling, which would split Br 4p and I 5p, and could mix or swap the make-up of the band edges.", "The remaining notes are on the crystal's structure and ground state.", "The ground state's two gaps alone don't show whether spin–orbit coupling has inverted the bands.", "In our tests on five chlorides and bromides, the gap in r²SCAN with a U was up to 1.5 eV too narrow.", "r²SCAN+U+rVV10 can choose the wrong magnetic order, or give one to a crystal that really has none.", "A U can give moments to a compound with one d electron that really has none, as it does the metal SrVO₃, and VO₂, whose ions really pair."], "caution": "The crystal's structure or ground state is in some doubt; see the notes after the results.", "structure": {"cell": {"a": 12.575, "b": 8.106, "c": 8.118, "beta": 130.73}, "sites": [["K", "4i", 0.2494, 0, 0.782], ["V", "2a", 0, 0, 0], ["I", "8j", 0.0266, 0.241, 0.2662], ["Br", "4i", 0.2502, 0, 0.215]], "relaxed_in": "r²SCAN+U+rVV10 (U = 1 eV on V)", "starting_structure": "a calculated one, made by putting other elements into a structure from the Materials Project or the Crystallography Open Database and relaxing it with the learned potential PET-OMat"}, "values": {"filled_shells": {"K 3p": {"electrons_per_atom": 6.0, "centre_eV": -13.16, "lower_mark_eV": -13.2, "upper_mark_eV": -13.1}, "V 3d": {"electrons_per_atom": 3.5, "centre_eV": -2.43, "lower_mark_eV": -4.4, "upper_mark_eV": -0.9}, "I 5p": {"electrons_per_atom": 5.4, "centre_eV": -1.5, "lower_mark_eV": -3.2, "upper_mark_eV": -0.4}, "Br 4p": {"electrons_per_atom": 5.4, "centre_eV": -2.6, "lower_mark_eV": -3.9, "upper_mark_eV": -0.7}}, "shares_within_0.3_eV_of_the_valence_band_top_percent": {"I 5p": 91, "Br 4p": 8, "the rest": 1}, "shares_within_0.3_eV_of_the_conduction_band_bottom_percent": {"V 3d": 74, "Br 4p": 16, "I 5p": 8, "the rest": 1}, "shares_of_the_highest_filled_state_percent": {"I 5p": 100}, "shares_of_the_lowest_empty_state_percent": {"V 3d": 77, "Br 4p": 21, "the rest": 1}, "other_spins_edge_below_the_valence_band_top_eV": 0.01, "other_spins_edge_above_the_conduction_band_bottom_eV": 1.05, "top_and_bottom_have_opposite_spins": true}, "ground_state": {"method": "r²SCAN+U+rVV10", "program": "our DFT code", "energy_above_hull_meV_per_atom": 84, "magnetic_order": "ferromagnetic", "kind_of_order_is_decided_in_this_method": false}, "notes_on_the_results": {"notes": ["The highest energy at which K 3p holds most of the states is −13.12 eV, and the next band begins 1.05 eV above that.", "The remaining notes are on the crystal's structure and ground state.", "The magnetic order is undecided, since the lowest states are too close to rank with confidence. The spins lie 7.4 Å or more apart and hardly couple, so they would be paramagnetic at all but the lowest temperatures.", "The electrons with a U may settle in several states, and this is the lowest that a search found in this cell."]}, "run_times": {"this_property": ["Our DFT code, r²SCAN+U+rVV10 single point with density of states (9 atoms, 5×5×5 k-mesh, 10×10×10 k-mesh for the density of states, spin-polarised): 2.8 min on 16 vCPUs (Intel Xeon)."]}}